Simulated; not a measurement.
{"formula": "Ca2MgO3", "space_group": "P-3m1", "property": "phonon spectrum", "method": {"name": "harmonic phonons by finite displacements in r²SCAN", "program": "The DFT code for the forces and phonopy 4.13 for the interpolation, with our own scripts for the force constants and sums", "known_error": "In our tests of r²SCAN on insulators without moments, the highest optical frequency at Γ, without any longitudinal shift, was typically 1.3% from the measured one (91 crystals) and the entropy at 298 K 1.2% (62), with nine in ten within about 6 and 4%, but one soft polar mode was 30% too low."}, "notes": ["The force constants are from frozen waves at 8 distinct wavevectors, on a superlattice that is at least 13 Å across.", "The LO–TO splitting is from Born charges and ε∞ found by perturbation theory with r²SCAN.", "The optical frequencies at Γ are without the shift of the longitudinal modes.", "The sums over the modes are given whether or not the crystal survives to each temperature, and leave out anharmonicity and thermal expansion.", "An instability between the calculated wavevectors could be missed, as could a weak one to a uniform strain.", "The Debye temperature is that of a Debye spectrum with the same mean frequency, and can lie far from the usual one, which rests on the sound waves.", "The dispersion's lines are in the reciprocal axes of the conventional cell, and run from Γ up to the wave that doubles the primitive cell. A point with * is interpolated, which is least sure for the lowest branches, and can make a real mode imaginary. At ζ = 0 the longitudinal modes have their shift for that direction.", "The remaining notes are on the crystal's structure and ground state.", "The gap in r²SCAN is typically 20 to 30% too narrow, by our tests."], "structure": {"cell": {"a": 3.257, "c": 7.999}, "sites": [["Ca", "2d", "1/3", "2/3", 0.323], ["Mg", "1a", 0, 0, 0], ["O", "1b", 0, 0, 0.5], ["O", "2d", "1/3", "2/3", 0.8536]], "relaxed_in": "r²SCAN", "starting_structure": "a calculated one from the Open Quantum Materials Database"}, "values": {"has_imaginary_modes": false, "highest_frequency_cm-1": 613, "optical_frequencies_at_gamma_cm-1": [166, 166, 177, 177, 297, 297, 308, 320, 320, 320, 327, 327, 359, 549, 571], "highest_longitudinal_frequency_at_gamma_cm-1": 613, "frequencies_at_zone_boundary_cm-1": {"A": [94, 94, 108, 108, 169, 189, 196, 196, 299, 299, 317, 317, 329, 329, 427, 511, 595, 605], "M": [181, 191, 201, 220, 226, 260, 311, 315, 323, 332, 345, 356, 367, 368, 399, 457, 486, 507], "L": [183, 183, 196, 229, 231, 283, 306, 312, 318, 330, 345, 355, 356, 368, 424, 436, 490, 506]}, "dispersion_cm-1": {"(ζ, 0, 0)": {"ζ = 0": [0, 0, 0, 166, 166, 177, 179, 297, 308, 320, 320, 320, 321, 327, 359, 549, 571, 601], "ζ = 1/8*": [68, 73, 120, 171, 187, 189, 202, 300, 305, 315, 325, 329, 331, 336, 359, 534, 550, 594], "ζ = 1/4": [124, 135, 186, 205, 214, 231, 247, 305, 307, 314, 337, 337, 339, 356, 368, 497, 511, 573], "ζ = 3/8*": [163, 178, 199, 220, 222, 260, 300, 309, 315, 333, 342, 344, 352, 368, 386, 466, 484, 539], "ζ = 1/2": [181, 191, 201, 220, 226, 260, 311, 315, 323, 332, 345, 356, 367, 368, 399, 457, 486, 507]}, "(ζ, ζ, 0)": {"ζ = 0": [0, 0, 0, 166, 166, 177, 179, 297, 308, 320, 320, 320, 321, 327, 359, 549, 571, 601], "ζ = 1/6*": [140, 169, 196, 210, 230, 246, 249, 307, 310, 318, 341, 341, 348, 366, 367, 489, 493, 561], "ζ = 1/4": [181, 201, 222, 246, 262, 270, 301, 312, 324, 329, 340, 360, 373, 377, 404, 449, 459, 512], "ζ = 1/3*": [196, 196, 230, 281, 281, 308, 308, 308, 323, 326, 326, 356, 394, 411, 411, 433, 463, 463], "ζ = 1/2": [181, 191, 201, 220, 226, 260, 311, 315, 323, 332, 345, 356, 367, 368, 399, 457, 486, 507]}, "(0, 0, ζ)": {"ζ = 0": [0, 0, 0, 166, 166, 177, 177, 297, 297, 320, 320, 320, 327, 327, 353, 549, 570, 613], "ζ = 1/8*": [26, 26, 45, 157, 157, 183, 183, 297, 297, 297, 320, 320, 328, 328, 373, 542, 576, 612], "ζ = 1/4*": [52, 52, 91, 141, 141, 190, 190, 261, 298, 298, 319, 319, 328, 328, 399, 529, 584, 610], "ζ = 3/8*": [76, 76, 123, 123, 134, 195, 195, 222, 299, 299, 318, 318, 328, 328, 419, 517, 592, 607], "ζ = 1/2": [94, 94, 108, 108, 169, 189, 196, 196, 299, 299, 317, 317, 329, 329, 427, 511, 595, 605]}}, "density_of_states": {"bin_width_cm-1": 40, "percent_of_modes": [0, 0, 1, 4, 11, 11, 7, 16, 20, 11, 4, 4, 5, 3, 2, 0]}, "mean_frequency_cm-1": 318, "mean_frequency_by_element_cm-1": {"Ca": 259, "Mg": 272, "O": 374}, "debye_temperature_of_the_mean_frequency_K": 611, "widest_gap_cm-1": 0, "zero_point_energy_meV_per_atom": 59.2, "vibrational_free_energy_meV_per_atom": {"50 K": 59, "100 K": 58, "200 K": 51, "298 K": 36, "600 K": -48, "1000 K": -216}, "vibrational_entropy_J_per_K_mol_atoms": {"50 K": 0.4, "100 K": 2.9, "200 K": 11.0, "298 K": 18.4, "600 K": 34.0, "1000 K": 46.3}, "isochoric_heat_capacity_J_per_K_mol_atoms": {"50 K": 1.3, "100 K": 7.0, "200 K": 16.4, "298 K": 20.3, "600 K": 23.6, "1000 K": 24.5}, "isochoric_specific_heat_at_298_K_J_per_g_K": 0.8, "mean_on_site_force_constant_N_per_m": {"Ca": 177, "Mg": 120, "O": 140}, "rms_displacement_along_one_axis_at_298_K_Å": {"Ca": 0.067, "Mg": 0.081, "O": 0.074}, "rms_displacement_along_one_axis_at_0_K_Å": {"Ca": 0.043, "Mg": 0.054, "O": 0.056}, "rms_displacement_by_axis_at_298_K_Å": {"Ca": {"c": 0.069, "perpendicular to c": 0.066}, "Mg": {"c": 0.072, "perpendicular to c": 0.085}, "O": {"c": 0.072, "perpendicular to c": 0.074}}}, "ground_state": {"method": "r²SCAN", "program": "dft", "energy_above_hull_meV_per_atom": 80, "magnetic_order": "none"}, "notes_on_the_results": {"notes": ["The zone's boundary is listed only where a wave doubles the cell. The softest mode there has 75% of its kinetic energy on Ca and 25% on O, and moves the atoms mostly perpendicular to c.", "The spectrum has no gap wider than 6 cm⁻¹."]}, "run_times": {"this_property": ["r²SCAN single point, 26 runs: from 6 s (6 atoms, 192 k-points) to 22 s (12 atoms, 96 k-points) on 4 vCPUs (AMD EPYC), summing to 7.6 min.", "r²SCAN single point, 22 runs (24 atoms, 48 k-points): 9 to 14 s each on 16 vCPUs (AMD EPYC), summing to 3.8 min.", "r²SCAN DFPT permittivity and Born charges with their ground state (6 atoms, 144 k-points, further k-points of its own for the field's response): 7 s on 4 vCPUs (Intel Xeon 6975P-C).", "phonopy, phonon spectrum and thermal properties from given force constants (6 atoms): 2 s on 4 vCPUs (AMD EPYC).", "phonopy, phonon density of states from given force constants (6 atoms): 2 s on 4 vCPUs (AMD EPYC).", "phonopy, phonon dispersion from given force constants (6 atoms): 2 s on 4 vCPUs (AMD EPYC).", "Together these used 92 vCPU-minutes."]}}